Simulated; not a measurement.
{"formula": "K3MgH5", "space_group": "I4/mcm", "property": "effective masses", "method": {"name": "r²SCAN without spin–orbit coupling or phonons, as the bare bands' conductivity masses, averaged over each edge's carriers at 300 K", "program": "The DFT code and BoltzTraP2 26.3.1", "known_error": "We have no test on bands as narrow as its holes', whose masses depend strongly on the functional, and whose real carriers often hop as small polarons, while in our tests the electrons' masses of 12 semiconductors were 8% off HSE06's."}, "notes": ["A carrier's mass is the harmonic mean over directions.", "The distance to the next band is the least at one k-point, among the states within 0.1 eV of the edge.", "Coordinates of k are in the reciprocal axes of the conventional cell.", "The remaining notes are on the crystal's structure and ground state.", "The gap in r²SCAN is typically 20 to 30% too narrow, by our tests."], "structure": {"cell": {"a": 7.49, "c": 11.918}, "sites": [["K", "4a", 0, 0, 0.25], ["K", "8h", 0.1799, 0.6799, 0], ["Mg", "4b", 0, 0.5, 0.25], ["H", "4c", 0, 0, 0], ["H", "16l", 0.1359, 0.6359, 0.3455]], "relaxed_in": "r²SCAN", "starting_structure": "a calculated one from the Alexandria database"}, "values": {"electron_mass_mₑ": 0.85, "electron_masses_by_direction_mₑ": {"in the ab plane": 1.1, "along c": 0.61}, "electron_density_of_states_mass_mₑ": 2.1, "effective_density_of_conduction_states_at_300_K_per_cm3": 7.5e+19, "conduction_bottom_at": "near k = (0.33, 0, 0)", "distance_to_the_next_conduction_band_eV": 0.03, "hole_mass_mₑ": 3.5, "hole_masses_by_direction_mₑ": {"in the ab plane": 5.4, "along c": 2.1}, "hole_density_of_states_mass_mₑ": 3.2, "effective_density_of_valence_states_at_300_K_per_cm3": 1.4e+20, "valence_top_at": "Γ", "distance_to_the_next_valence_band_eV": 0.27}, "ground_state": {"method": "r²SCAN", "program": "dft", "energy_above_hull_meV_per_atom": 40, "magnetic_order": "none"}, "run_times": {"this_property": ["r²SCAN single point with band energies, 2 runs (18 atoms, 3×3×3 k-mesh): 8 s (bands at 1 k-point) and 15 s (bands at 27 k-points) on 4 vCPUs (Intel Xeon).", "r²SCAN single point with band energies, 5 runs (18 atoms, 3×3×3 k-mesh): from 7 s (bands at 51 k-points) to 29 s (bands at 320 k-points) on 16 vCPUs (Intel Xeon), summing to 85 s.", "BoltzTraP2, band interpolation and Boltzmann transport (18 atoms, 7 bands, 448 irreducible k-points): 10 s on 4 vCPUs (AMD EPYC).", "Together these used 25 vCPU-minutes."]}}